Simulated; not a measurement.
{"formula": "CsAsSe2", "space_group": "Pbca", "property": "point defect", "of": {"defect": "Sn on As's site"}, "method": {"name": "HSE06 supercell at one k-point, with the atoms held where r²SCAN+rVV10 left them after a search in PBEsol, and corrected for its size", "program": "VASP 6.6.1, with our DFT code for the band gap and the permittivities, and pydefect 0.10.1 for the correction", "known_error": "Twenty donors' levels were 0.13 eV from measured ones on average, but the eight deeper than 0.1 eV were 0.3 off and the worst 1.2; it binds localised holes less deeply than our study in r²SCAN, by up to 2 eV in the widest gaps."}, "notes": ["Charges from +1 to −1 were calculated, in a supercell of 64 atoms whose images lie 11.8 Å apart. There, at one mean-value k-point, away from Γ, VASP relaxed nine defect structures with PBEsol, and then, with r²SCAN+rVV10, the best at each charge that the defect held. A relaxation stops, often at its first step in the second functional, once it is predicted to gain under 4 meV more in the first or 8 meV in the second, and that gain is counted. One that runs out of steps may have up to 50 meV left. The size correction (after Kumagai and Oba) uses a static permittivity of 6.9 to 9.1 by axis.", "Only the nearest neighbours are listed, so longer bonds may be left out.", "The remaining notes are on the crystal's structure and ground state.", "A real form can lie above another if it is made at high pressure or temperature. DFT can also misrank two forms, as r²SCAN puts rutile above anatase, and hcp Co above bcc.", "The gap in r²SCAN+rVV10 is typically 20 to 30% too narrow, by our tests."], "structure": {"cell": {"a": 6.806, "b": 9.651, "c": 16.533}, "sites": [["Cs", "8c", 0.1352, 0.1953, 0.0767], ["As", "8c", 0.2379, 0.0294, 0.2847], ["Se", "8c", 0.0155, 0.6323, 0.7153], ["Se", "8c", 0.1353, 0.029, 0.4184]], "relaxed_in": "r²SCAN+rVV10", "starting_structure": "a measured one from the Crystallography Open Database"}, "values": {"host_band_gap_eV": 2.0, "stable_charges": [0, -1], "further_charges_may_be_stable": true, "transition_levels": [{"charges": "0/-1", "above_valence_band_eV": 0.72, "below_conduction_band_eV": 1.28}]}, "ground_state": {"method": "r²SCAN+rVV10", "program": "our DFT code", "energy_above_hull_meV_per_atom": 7, "magnetic_order": "none"}, "notes_on_the_results": {"notes": ["VASP then ran HSE06 on three of the defect's structures and on the perfect cell, with the atoms held. Those are the states that were stable in r²SCAN or might become so, and the hybrid hasn't tested any other charge. The valence-band top is the perfect cell's highest level, moved by r²SCAN's step from its k-point to the true top, and the gap of 2.0 eV is HSE06's by our DFT code.", "As the Fermi level rises through the gap, the defect's charge goes from 0 to −1. (0/−1) lies 0.72 eV above the valence-band top and 1.28 eV below the conduction-band bottom. No positive state was found to be stable in the gap (but no starting structure put a second hole into the first one's distortion).", "Counting from the valence-band top, the study from r²SCAN+rVV10's energies, in the same gap, has (0/−1) at 0.85 eV. That study's energy at a charge of 0 isn't plain r²SCAN's, whose self-interaction tends to spread a carrier. The trapped hole's energy is taken from its orbital, as calculated in the same structure without that carrier.", "At a charge of −1, it has 3 Se at 2.55 to 2.75 Å, where As had 3 Se at 2.32 to 2.46 Å. At a charge of 0, with one unpaired electron and 65% of the atoms' spin on one Sn and two Se, it has 3 Se at 2.48 to 2.64 Å, where As had 3 Se at 2.32 to 2.46 Å.", "With self-interaction taken out, the study in r²SCAN traps a hole 0.85 eV from the valence-band top, at a charge of 0. Methods can differ by half an eV or more on such a carrier, even on one structure.", "The remaining notes are on the crystal's structure and ground state.", "The crystal lies 7 meV per atom above another structure of this formula, a measured one (COD 2208447) in space group P2_1/c."]}, "run_times": {"this_property": ["Our DFT code, r²SCAN single point (32 atoms, 12 k-points): 24 s on 4 vCPUs (AMD EPYC).", "Our DFT code, r²SCAN single point (32 atoms, 40 k-points): 21 s on 16 vCPUs (AMD EPYC).", "Our DFT code, r²SCAN single point with band energies, 3 runs (32 atoms): from 23 s (12 k-points, bands at 18 k-points) to 31 s (12 k-points, bands at 39 k-points) on 16 vCPUs, summing to 80 s.", "Our DFT code, HSE06 single point with band energies (32 atoms, 6 k-points, bands at 2 k-points): 4.2 min on 32 vCPUs (Intel Xeon).", "Our DFT code, r²SCAN DFPT Γ-point phonons, permittivity and Born charges with their ground state (32 atoms, 18 k-points, further k-points of its own for the field's response): 8.1 min on 16 vCPUs (Intel Xeon).", "pydefect, finite-size charge corrections, 16 runs: 2 to 7 s each on 4 vCPUs (AMD EPYC), summing to 59 s.", "Its runs, timed or not, include those on the perfect crystal, and the semilocal search for the defect's structures."]}}